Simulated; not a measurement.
{"formula": "BaTiO3", "space_group": "P4mm", "property": "surface energy and band edges", "of": {"face": "(1 0 0)", "termination": "half a plane of TiO2, with BaO at 1.99 Å beneath it as cut"}, "method": {"name": "r²SCAN on a slab, with HSE06 for the band edges that are marked so", "program": "dft", "known_error": "In our tests on ten faces, ionisation energies were on average 0.4 eV off in HSE06 and 0.8 in r²SCAN, and up to 1.1 and 1.7 too low (MgO), and seven faces' affinities 0.3 and 0.4 eV off on average, and up to 0.9 and 1.2; the surface energy is untested."}, "notes": ["The cut leaves half of one plane on each side, and a face that ends in a whole plane can have very different values.", "The cut breaks 24.5 Ba–O (2.79 to 2.92 Å) and 12.2 Ti–O (1.99 to 2.29 Å) bonds per nm², for the two new faces together.", "The slab is bare and stoichiometric. A learned potential (PET-OMat) chose its cut and starting positions, from which r²SCAN relaxed it, with its middle held. A reconstruction may have been missed.", "The remaining notes are on the crystal's structure and ground state.", "The gap in r²SCAN is typically 20 to 30% too narrow, by our tests."], "structure": {"cell": {"a": 3.972, "c": 4.113}, "sites": [["Ba", "1a", 0, 0, 0], ["Ti", "1b", 0.5, 0.5, 0.4819], ["O", "1b", 0.5, 0.5, 0.0391], ["O", "2c", 0.5, 0, 0.5221]], "relaxed_in": "r²SCAN", "starting_structure": "a measured one from the Crystallography Open Database", "slab": {"atoms": 60, "thickness_A": 23.8, "surface_cell": {"a": 3.97, "b": 8.23, "gamma": 90.0}}}, "values": {"surface_energy_J_per_m2": 1.21, "ionisation_energy_eV": 5.88, "electron_affinity_eV": 3.65, "ionisation_energy_hse06_eV": 6.52, "electron_affinity_hse06_eV": 3.21, "gap_at_face_eV": 2.23, "tensile_surface_stress_averaged_over_directions_N_per_m": 2.4, "outer_atoms_move_out_from_slab_middle_A": {"Ti": -0.03, "O": {"least": 0.01, "greatest": 0.19}}}, "measured": ["Measured on BaTiO3 (P4mm): electron affinity 3.82 eV."], "ground_state": {"method": "r²SCAN", "program": "dft", "energy_above_hull_meV_per_atom": 0, "magnetic_order": "none"}, "notes_on_the_results": {"notes": ["Another cut of this face gives 1.13 J/m², as the mean of its two sides."]}, "run_times": {"this_property": ["The learned potential PET-OMat, first guess at the structure, which DFT may not use (5 atoms): 11 s on 4 vCPUs (Intel Xeon).", "The learned potential PET-OMat, screening and relaxations of candidate slabs, 3 runs (at most 128 atoms): from 45 s (1 face) to 4.3 min (12 faces) on 16 vCPUs (AMD EPYC), summing to 6.2 min.", "r²SCAN relaxation in a fixed cell, 8 runs (cell with vacuum): from 26 s (20 atoms, 20 k-points, 7 steps) to 12 min (90 atoms, 4 k-points, 13 steps) on 16 vCPUs, summing to 27 min.", "r²SCAN single point, 9 runs (cell with vacuum): from 13 s (30 atoms, 30 k-points) to 2.0 min (60 atoms, 9 k-points) on 16 vCPUs, summing to 7.3 min.", "r²SCAN single point, 8 runs: from 5 s (5 atoms, 210 k-points) to 1.7 min (60 atoms, 6 k-points, cell with vacuum) on 4 vCPUs (AMD EPYC), summing to 4.1 min.", "r²SCAN single point with band energies, 4 runs (cell with vacuum): from 65 s (30 atoms, 30 k-points, bands at 39 k-points) to 7.6 min (90 atoms, 9 k-points, bands at 16 k-points) on 16 vCPUs, summing to 18 min.", "r²SCAN single point with band energies, 2 runs (5 atoms, bands at 1 k-point): 2 s (128 k-points) and 2 s (108 k-points) on 4 vCPUs (AMD EPYC).", "HSE06 single point, 5 runs: from 6 s (5 atoms, 128 k-points) to 55 min (60 atoms, 4 k-points, cell with vacuum) on 16 vCPUs, summing to 89 min.", "Together these used 40 vCPU-hours.", "These runs were for 4 cuts of its faces together."]}}